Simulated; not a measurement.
{"formula": "SrGd1.75Y0.25O4", "space_group": "Pnma", "property": "random alloy", "of": {"alloy": "Sr(Gd1-xYx)2O4", "x": 0.125}, "method": {"name": "r²SCAN on a special quasirandom cell of 56 atoms, at 0 K and without the entropy of mixing; the gap is HSE06's without spin–orbit coupling, from that cell's highest filled level to its lowest empty one", "program": "The DFT code, and icet 4.0 for the arrangement", "known_error": "In our tests on crystals other than halides to which it gave 4 to 6 eV, HSE06 missed 14 measured band gaps by 0.4 eV on average, nearly always too narrow, and 28 edges of absorption by as much, either way."}, "notes": ["The gap is that of one small arrangement, whose outermost levels may lie on a few atoms, so it can differ in a larger cell.", "In our tests two codes' mixing energies differed by up to 1.3 meV per atom, which here would be 0.04 eV in the interaction parameter.", "r²SCAN can choose the wrong magnetic order for an end member, or give one to a crystal that really has none.", "The cell holds only 2 Y atoms, so it is a rough stand-in for a random alloy.", "The distances are means over each shared site's 6 nearest atoms.", "Y could take 2 kinds of site, and which it prefers wasn't sought."], "structure": {"cell": {"a": 10.123, "b": 3.462, "c": 12.036}, "sites": [["Sr", "4c", 0.2511, 0.25, 0.1488], [{"Gd": 0.875, "Y": 0.125}, "4c", 0.4185, 0.25, 0.3887], [{"Gd": 0.875, "Y": 0.125}, "4c", 0.4251, 0.25, 0.8878], ["O", "4c", 0.0101, 0.25, 0.2839], ["O", "4c", 0.1295, 0.25, 0.5188], ["O", "4c", 0.2141, 0.25, 0.8203], ["O", "4c", 0.4269, 0.25, 0.579]], "relaxed_in": "r²SCAN", "starting_structure": "one between the relaxed SrGd2O4 and SrY2O4, both begun in the structure of SrGd2O4, which is a measured one from the Crystallography Open Database"}, "values": {"band_gap_eV": 5.07, "mixing_energy_meV_per_atom": 0.5, "interaction_parameter_eV_per_shared_site": 0.017, "formation_energy_eV_per_atom": -3.523, "net_spin_moment_μB_per_atom": 0.0, "mean_sizes_of_spin_moments_in_atomic_spheres_μB": {"Gd": 6.84}, "density_g_per_cm3": 7.07, "volume_Å3_per_atom": 15.07, "volume_above_vegards_law_percent": 0.0, "mean_nearest_neighbour_distances_Å": {"Gd–O": 2.33, "Y–O": 2.3}}, "ground_state": {"method": "r²SCAN", "program": "dft", "energy_above_hull_meV_per_atom": 1}, "notes_on_the_results": {"notes": ["The cell's spins were started in the antiferromagnetic order that was found for SrGd2O4. No other start was tried, so a lower state may exist, and a real alloy's spins may be disordered. The mixing energy is taken from each end member's own lowest state, which for SrY2O4 has no moments.", "The structure is the supercell's average, in SrGd2O4's symmetry, and the atoms lie up to 0.04 Å from its sites. A learned potential took the relaxation's first steps, and DFT finished it.", "The formation energy is relative to fcc Sr (ferromagnetic in r²SCAN, unlike the real metal; the moments lower that metal by about 8 meV per Sr atom), ferromagnetic hcp Gd, hcp Y (ferromagnetic in r²SCAN, unlike the real metal; the moments lower that metal by about 40 meV per Y atom) and O₂ molecules."]}, "run_times": {"this_property": ["The learned potential PET-OMat, first guess at the structure, which DFT may not use (28 atoms): 11 s on 4 vCPUs (AMD EPYC).", "r²SCAN single point, 14 runs (28 atoms, spin-polarised): from 27 s (24 k-points, light settings) to 2.5 min (108 k-points) on 4 vCPUs, summing to 11 min.", "r²SCAN single point, 44 runs (spin-polarised): from 8 s (28 atoms, 24 k-points, light settings) to 61 s (28 atoms, 108 k-points) on 16 vCPUs (AMD EPYC), summing to 11 min.", "r²SCAN relaxation, 2 runs (28 atoms, spin-polarised): 60 s (24 k-points, 5 steps) and 76 s (20 k-points, 6 steps) on 4 vCPUs (Intel Xeon 6975P-C).", "r²SCAN single point with band energies (28 atoms, 108 k-points, bands at 52 k-points, spin-polarised): 5.4 min on 4 vCPUs (Intel Xeon 6975P-C).", "r²SCAN single point with band energies (28 atoms, 108 k-points, bands at 4 k-points, spin-polarised): 36 s on 16 vCPUs (AMD EPYC).", "The learned potential PET-MAD, first guess at the structure, which DFT may not use (28 atoms): 17 s on 4 vCPUs (AMD EPYC).", "r²SCAN single point (28 atoms, 24 k-points, spin-polarised): 30 s on 4 vCPUs (AMD EPYC).", "r²SCAN single point, 2 runs: 12 s (28 atoms, 96 k-points) and 2.7 min (56 atoms, 54 k-points, spin-polarised) on 16 vCPUs (AMD EPYC).", "r²SCAN relaxation, 2 runs (5 steps): 12 s (28 atoms, 24 k-points) and 86 s (56 atoms, 16 k-points, spin-polarised) on 16 vCPUs (AMD EPYC).", "r²SCAN single point with band energies, 3 runs: from 12 s (28 atoms, 24 k-points, bands at 66 k-points) to 5.7 min (56 atoms, 54 k-points, bands at 67 k-points, spin-polarised) on 16 vCPUs (AMD EPYC), summing to 9.0 min.", "r²SCAN single point with band energies (28 atoms, 24 k-points, bands at 4 k-points): 20 s on 4 vCPUs (AMD EPYC).", "The learned potential PET-OMat, relaxations of the shaken end members, with the choice of their supercell (56 atoms): 38 s on 4 vCPUs (AMD EPYC).", "icet and the learned potential PET-OMat, search for a special quasirandom structure, and its relaxation to start DFT from (56 atoms): 41 s on 4 vCPUs (AMD EPYC).", "HSE06 single point (56 atoms, 6 k-points, spin-polarised): 82 s on 32 vCPUs (AMD EPYC).", "Together these used 8.9 vCPU-hours.", "Its runs, timed or not, include those on its pure end members."]}}